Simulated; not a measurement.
{"formula": "Sb8Te9", "space_group": "R-3m", "property": "lattice thermal conductivity", "of": {"temperature_K": 600}, "method": {"name": "the phonons' Boltzmann equation with three-phonon, four-phonon and isotope scattering but none by electrons, and wave-like tunnelling between branches, on forces from r²SCAN+rVV10", "program": "The DFT code, phono3py 4.13 and FourPhonon 1.3, with our own scripts for the force constants", "known_error": "Our test against measurement left out runs that failed such a check."}, "notes": ["An element's sites are numbered in the order in which the structure lists them.", "The supercells' electrons are smeared by 0.2 eV, which weakens any anomaly that comes from the Fermi surface.", "Wavevectors q are in the reciprocal axes of the conventional cell.", "The values leave out spin–orbit coupling."], "caution": "Some of these results are doubtful; see the notes after them.", "structure": {"cell": {"a": 4.293, "c": 103.94}, "sites": [["Sb", "6c", 0, 0, 0.1179], ["Sb", "6c", 0, 0, 0.174], ["Sb", "6c", 0, 0, 0.3523], ["Sb", "6c", 0, 0, 0.4133], ["Te", "3a", 0, 0, 0], ["Te", "6c", 0, 0, 0.0637], ["Te", "6c", 0, 0, 0.2343], ["Te", "6c", 0, 0, 0.2981], ["Te", "6c", 0, 0, 0.4676]], "relaxed_in": "r²SCAN+rVV10", "starting_structure": "a measured one from the Crystallography Open Database"}, "values": {"conductivity_W_per_m_K": null}, "ground_state": {"method": "r²SCAN+rVV10", "program": "dft", "energy_above_hull_meV_per_atom": 0, "magnetic_order": "none"}, "notes_on_the_results": {"notes": ["The conductivity isn't settled, since much of the heat would pass by tunnelling between modes, which this method overestimates in a crystal of weakly bound layers, chains or molecules.", "The solution itself came to 0.79 W/(m K), as a mean over directions. That and the figures below may be far off, and count as no values. The force constants were fitted to the forces in 82 randomly displaced supercells, without the long-range forces of Born charges, which need a gap.", "By direction, the solution came to 0.98 W/(m K) in the plane of a and b, and 0.39 along c. The lowest isn't settled, since much of it is tunnelling between modes, which this method overestimates across weakly bound layers or chains.", "In r²SCAN+rVV10 the crystal has no gap, or one of under 0.1 eV. Heat that electrons carry, which is most of a good metal's, is left out, and so is their scattering of phonons. In our test, InAs, InSb and black phosphorus, whose calculated gaps are under 0.1 eV, came within 13% of their measured conductivities. Cu, TiC and θ-TaN came within 15% of the lattice's part in published calculations that have that scattering, but W was 4 times as high. Al was about 2 to 3.5 times as high as published even without it. TiN, HfN, TaC and NbC, which were checked for their high values, were 4 to 9 times as high as published lattice parts.", "The heat capacity is 1.27 MJ/(m³ K). In displacements as large as classical thermal motion's, the cubic forces are 29% of the harmonic ones. The strongest bonds set that figure, which says little of a loosely held atom. Over all the modes, most of which carry little heat, the phonons' widths are on average 7.3% of their frequencies. Four-phonon collisions make 18% of the scattering of those that carry the heat.", "Half of the heat is carried by phonons below 37 cm⁻¹, and nine tenths below 116, in a spectrum that reaches 177. Half is carried by free paths of over 4.6 nm, in modes that hold 3.1% of the heat capacity. Half is carried by phonons that are faster than 1.4 km/s, and half by those that live longer than 3.9 ps. These medians follow whichever modes still carry the heat, so more scattering can raise them.", "By frequency, in steps of 20 cm⁻¹ from zero, the shares of the heat are 17, 40, 17, 9, 4, 5 and 4%, with 4% above 140. By branch, counted from the lowest at each wavevector, the first 6 carry 11, 10, 10, 8, 5 and 7%, and the other 45 together 49%.", "These are the 8 modes with the largest shares of the heat on this mesh of 441 wavevectors, each with its number of equivalent wavevectors, its frequency, speed and lifetime, and their joint share: branch 3 at q = (0, 0, 1/3), ×2, 2 cm⁻¹, 2.3 km/s, 630 ps, 2.4%; branch 4 at q = (0, 1/7, 1/3), ×6, 22 cm⁻¹, 1.8 km/s, 8.3 ps, 1.4%; branch 2 at q = (0, 0, 1/3), ×2, 2 cm⁻¹, 1.9 km/s, 540 ps, 1.4%; branch 1 at q = (0, 0, 1/3), ×2, 2 cm⁻¹, 1.9 km/s, 540 ps, 1.4%; branch 2 at q = (0, 1/7, 1), ×6, 21 cm⁻¹, 1.8 km/s, 9.3 ps, 1.3%; branch 4 at q = (1/7, 0, 0), ×6, 23 cm⁻¹, 1.8 km/s, 7.5 ps, 1.3%; branch 2 at q = (0, 1/7, 4/3), ×6, 20 cm⁻¹, 1.7 km/s, 10 ps, 1.2%; branch 1 at q = (0, 1/7, 1), ×6, 20 cm⁻¹, 1.7 km/s, 8.1 ps, 1.0%. The modes nearest Γ also stand for the longer waves that the mesh misses, so their shares, and those of the lowest frequencies, depend on the mesh. The four-phonon rates are sampled at random, so the lifetime and share of a mode that is scattered mostly that way can be far off.", "It would be 19% higher without four-phonon scattering, the same with one isotope of each element, and 2% lower by relaxation times, which treat every collision as resisting the flow. Tunnelling between modes gives 33% of it, or 0.26 W/(m K), which is left out of the shares of the heat above. Our own correction for the longest sound waves, which phono3py's mesh samples poorly, has taken 25% off the conductivity. In grains of 100 nm, whose walls scatter every phonon, it is 0.76 W/(m K), or 96% as much. Of the heat in those grains, tunnelling aside, half is carried below 37 cm⁻¹ and nine tenths below 117, and the lowest three branches carry 31%. Tunnelling isn't calculated again for the mean values without four-phonon scattering, with one isotope of each element and in grains, but is held at 0.26 W/(m K).", "By the fitted force constants, the lowest optical mode at Γ is 14 cm⁻¹, moving the atoms mostly perpendicular to c, with 50% of its kinetic energy on Te (12% on Te4 and 11% on Te5) and 50% on Sb (17% on Sb3 and 15% on Sb1); and the lowest mode of the waves that double the cell, at q = (0, 0, 3/2), is 8 cm⁻¹, moving the atoms mostly perpendicular to c, with 52% of its kinetic energy on Sb (18% on Sb1 and 17% on Sb2) and 48% on Te (18% on Te5 and 16% on Te3). Under 40 cm⁻¹ the fit can be off by tens of cm⁻¹, and can hide a weak instability.", "At 600 K its phonons are strongly damped. Heat then also shifts their frequencies, which is left out, and can change the value by a third or more.", "A separate calculation of its harmonic spectrum, by frozen waves, found no imaginary mode at its own wavevectors.", "The remaining notes are on the crystal's structure and ground state.", "The ground state's bands, in r²SCAN+rVV10, touch or overlap only slightly, and that functional can close a real gap.", "Spin–orbit coupling takes the ground state's density of states at the Fermi level from 0.01 to 0.03 per eV per atom."]}, "run_times": {"this_property": ["Drawing of randomly displaced supercells: 2 s on 4 vCPUs (AMD EPYC).", "r²SCAN+rVV10 single point, 86 runs: from 35 s (51 atoms, 18 k-points) to 2.8 min (85 atoms, 12 k-points) on 16 vCPUs (AMD EPYC), summing to 91 min.", "phono3py and FourPhonon, phonon Boltzmann transport with three-phonon scattering and randomly sampled four-phonon processes, after a fit of force constants to given forces (17 atoms, 441 three-phonon q-points): 5.9 min on 16 vCPUs (Intel Xeon).", "Together these used 26 vCPU-hours."]}}